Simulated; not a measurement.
{"formula": "Nb2VW2Mo4", "space_group": "C2/m", "property": "orbital make-up of the electronic states", "method": {"name": "r²SCAN, with Löwdin's projections of the states", "program": "our DFT code", "known_error": "In our tests on 61 crystals, our DFT code and VASP agreed within 0.05 eV on a centre and 1 point on a share nine times in ten, but another choice of orbitals often changes a share by 10 to 60% of itself, and typically moves a centre by 0.1 eV, or by 0.3 for an early metal's d and 0.7 for a metal's p."}, "notes": ["Our DFT code projects the states on free atoms' orbitals, made orthogonal by Löwdin's method, and our own script averages over energy, so counts and shares are approximate.", "A shell's centre is the mean energy of the middle 80% of its filled states, over all its element's atoms, and its marks are the means around their 10% and 90% points. Its count includes its share of the bonds, so a formally empty shell has one too.", "Energies are from the Fermi level, and states are counted down to −17 eV. A shell may have gaps between its marks, so its centre is a mean and needn't be a level. Weight in a distant band can pull a mark far out, and the centre too.", "Densities of states are of both spins, and are converged to about 5%, except beside narrow peaks and in dips. Those at the Fermi level are averaged over about 0.1 eV, so beside a steep edge they take in its tail.", "The rest of the states lies in shells that aren't named, such as most elements' outer s, or in no orbital, as between the atoms. Most metals' empty p shells aren't projected on, so their neighbours' counts and shares take in part of that weight.", "These states are calculated without spin–orbit coupling, which would split W 5d."], "values": {"filled_shells": {"Nb 4d": {"electrons_per_atom": 4.3, "centre_eV": -2.12, "lower_mark_eV": -4.1, "upper_mark_eV": -0.6}, "V 3d": {"electrons_per_atom": 3.8, "centre_eV": -1.45, "lower_mark_eV": -3.3, "upper_mark_eV": -0.4}, "W 5d": {"electrons_per_atom": 4.8, "centre_eV": -2.63, "lower_mark_eV": -4.4, "upper_mark_eV": -0.8}, "Mo 4d": {"electrons_per_atom": 5.2, "centre_eV": -2.56, "lower_mark_eV": -4.4, "upper_mark_eV": -0.8}}, "states_at_the_fermi_level_per_eV_per_atom": 0.49, "mean_states_per_eV_per_atom_in_ranges_from_the_fermi_level": {"−1.5 to 0 eV": 1.09, "−0.3 to 0 eV": 0.55, "0 to 0.3 eV": 0.48, "0 to 1.5 eV": 0.63}, "shares_at_the_fermi_level_percent": {"Mo 4d": 33, "Nb 4d": 17, "W 5d": 16, "V 3d": 14, "the rest": 19}, "states_at_the_fermi_level_per_eV_per_atom_of_its_element": {"Nb 4d": 0.38, "V 3d": 0.64, "W 5d": 0.36, "Mo 4d": 0.37}}, "structure": {"cell": {"a": 13.475, "b": 3.164, "c": 7.075, "beta": 108.49}, "sites": [["Nb", "4i", 0.3362, 0, 0.9985], ["V", "2a", 0, 0, 0], ["W", "4i", 0.1095, 0, 0.6624], ["Mo", "4i", 0.2224, 0, 0.3378], ["Mo", "4i", 0.4447, 0, 0.6672]], "relaxed_in": "r²SCAN", "starting_structure": "a calculated one from the Alexandria database"}, "ground_state": {"method": "r²SCAN", "program": "our DFT code", "energy_above_hull_meV_per_atom": 57, "magnetic_order": "none"}, "notes_on_the_results": {"notes": ["Within 1.5 eV of the Fermi level the density of states, per eV and atom and averaged over about 0.1 eV, is highest (1.51) at −1.15 eV. Within 1.5 eV of the Fermi level it is lowest (0.45) at +0.45 eV."]}, "run_times": {"this_property": ["Our DFT code, r²SCAN single point with density of states (9 atoms, 864 k-points, 4,410-point k-mesh for the density of states): 2.5 min on 16 vCPUs (Intel Xeon)."]}}